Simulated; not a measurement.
{"formula": "InAl4Sb5", "space_group": "Imm2", "property": "point defect", "of": {"defect": "Mg on In's site"}, "method": {"name": "DD-RSH-CAM supercell at one k-point, with the atoms held where r²SCAN+rVV10 left them after a search in PBEsol, and corrected for its size", "program": "VASP 6.6.1, with our DFT code for the band gap and the permittivities, and pydefect 0.10.1 for the correction", "known_error": "Four deep acceptors' levels were 0.4 to 1.2 eV deeper than measured."}, "notes": ["Charges from +1 to −1 were calculated, in a supercell of 50 atoms whose images lie 10.8 Å apart. There, at one mean-value k-point, away from Γ, VASP relaxed six defect structures with PBEsol, and then, with r²SCAN+rVV10, the best at each charge that the defect held. A relaxation stops, often at its first step in the second functional, once it is predicted to gain under 4 meV more in the first or 8 meV in the second, and that gain is counted. One that runs out of steps may have up to 50 meV left. The size correction (after Kumagai and Oba) uses a static permittivity of 12.3.", "Only the nearest neighbours are listed, so longer bonds may be left out.", "A shallow level's depth isn't the hybrid's own, since the model takes its mass and permittivity from the study in r²SCAN.", "The remaining notes are on the crystal's structure and ground state.", "The gap in r²SCAN+rVV10 is typically 20 to 30% too narrow, by our tests.", "With spin–orbit coupling a gap in r²SCAN+rVV10 is usually too narrow, so it needn't be nearer the real one than the gap without."], "caution": "Some of these results are doubtful; see the notes after them.", "values": {"host_band_gap_eV": 1.62, "stable_charges": [0, -1], "transition_levels": [{"charges": "0/-1", "above_valence_band_eV": 0.03, "below_conduction_band_eV": 1.59, "kind": "shallow acceptor"}]}, "structure": {"cell": {"a": 4.401, "b": 22.021, "c": 6.23}, "sites": [["In", "2a", 0, 0, 0], ["Al", "4d", 0, 0.2021, 0.0005], ["Al", "4d", 0, 0.3975, 0.9989], ["Sb", "2b", 0, 0.5, 0.2244], ["Sb", "4d", 0, 0.1053, 0.2564], ["Sb", "4d", 0, 0.3, 0.2548]], "relaxed_in": "r²SCAN+rVV10", "starting_structure": "a calculated one, made by putting other elements into a structure from the Materials Project or the Crystallography Open Database and relaxing it with the learned potential PET-OMat"}, "ground_state": {"method": "r²SCAN+rVV10", "program": "our DFT code", "energy_above_hull_meV_per_atom": 3, "magnetic_order": "none"}, "notes_on_the_results": {"notes": ["VASP then ran DD-RSH-CAM on two of the defect's structures and on the perfect cell, with the atoms held. Those are the states that were stable in r²SCAN or might become so, and the hybrid hasn't tested any other charge. The valence-band top is the perfect cell's highest level, moved by r²SCAN's step from its k-point to the true top, and the gap of 1.6 eV is DD-RSH-CAM's by our DFT code. These values leave out spin–orbit coupling, which narrows the ground state's gap by 0.18 eV. DD-RSH-CAM's share of exact exchange falls from 100% at short range to 9% at long range, which is the inverse of the crystal's electronic permittivity, and is half way between at 0.4 Å.", "As the Fermi level rises through the gap, the defect's charge goes from 0 to −1. (0/−1) is shallow: no deeper state of its hole was found, and a hydrogen-like model with a calculated band mass of 0.37 free-electron masses binds it by roughly 0.033 eV. No positive state was found to be stable in the gap.", "Counting from the valence-band top, the study from r²SCAN+rVV10's energies, in HSE06's gap of 1.6 eV, has (0/−1) shallow, about 0.033 eV from the valence-band top by a hydrogen-like model.", "At a charge of −1, it has 4 Sb at 2.76 Å, where In had 4 Sb at 2.80 Å.", "In DD-RSH-CAM some of the charge is in a band at a charge of 0, so that state is left out.", "These further numbers aren't settled. A state at a charge of 0 isn't counted, since some of the charge is in a band. If it is counted, then by DD-RSH-CAM's own states, at 0 and −1, (0/−1) lies 0.00 eV above the valence-band top. The energy of so spread a hole depends on the cell. At its one k-point, the perfect crystal's highest filled level lies 0.33 eV below the valence-band top, and the hole gains up to 0.15 eV by exchange with itself."]}, "run_times": {"this_property": ["Our DFT code, r²SCAN DFPT permittivity and Born charges with their ground state (10 atoms, 80 k-points, 280-point k-mesh for the density and further k-points of its own for the field's response): 1.8 min on 16 vCPUs (AMD EPYC).", "Our DFT code, RPA@r²SCAN dielectric matrix at one q-point with its ground state (10 atoms, 4 k-points, 1,260 empty bands, 150 eV screening cutoff): 37 s on 16 vCPUs (AMD EPYC).", "Our DFT code, DD-RSH-CAM single point (10 atoms, 64 k-points): 1.8 min on 16 vCPUs (AMD EPYC).", "Our DFT code, DD-RSH-CAM's screened stand-in single point with band energies (10 atoms, 64 k-points, bands at 3 k-points): 2.9 min on 16 vCPUs (AMD EPYC).", "Our DFT code, r²SCAN single point, 2 runs (10 atoms): 10 s (25 k-points) and 25 s (120 k-points) on 4 vCPUs (Intel Xeon).", "Our DFT code, r²SCAN single point with band energies, 5 runs (10 atoms): from 6 s (25 k-points, bands at 7 k-points) to 62 s (25 k-points, bands at 63 k-points) on 4 vCPUs, summing to 1.8 min.", "Our DFT code, HSE06 single point with band energies (10 atoms, 64 k-points, bands at 3 k-points): 3.0 min on 16 vCPUs (AMD EPYC).", "Our DFT code, r²SCAN DFPT Γ-point phonons, permittivity and Born charges with their ground state (10 atoms, 80 k-points, 280-point k-mesh for the density and further k-points of its own for the field's response): 2.2 min on 16 vCPUs (AMD EPYC).", "pydefect, finite-size charge corrections, 6 runs: 2 to 3 s each on 4 vCPUs, summing to 14 s.", "Its runs, timed or not, include those on the perfect crystal, and the semilocal search for the defect's structures."]}}